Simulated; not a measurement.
{"formula": "NbRhIr4", "space_group": "Cmmm", "property": "Bader charges", "method": {"name": "r²SCAN, with Bader's analysis of the density", "program": "our DFT code", "known_error": "In our tests on over 100 crystals, our DFT code's and VASP's mean charges of an element differed by 0.01 e in the median, and by about 0.3 e at most, in perchlorates, where our DFT code's match a calculation with all the electrons."}, "notes": ["A Bader charge is not an oxidation state: in a salt it's usually smaller, and in an alloy it also counts how the atoms share the space.", "Our own script averages the atoms' charges, and gives any maximum of the density on a bond between two like atoms of a non-metal or metalloid to those atoms.", "Electrons between the atoms, as in an electride, count as an atom's unless the density has a maximum there.", "The values leave out spin–orbit coupling."], "values": {"mean_charges_e": {"Nb": 1.64, "Rh": -0.26, "Ir": -0.35}, "mean_basin_volumes_Å3": {"Nb": 11.1, "Rh": 14.1, "Ir": 15.6}}, "structure": {"cell": {"a": 3.87, "b": 11.649, "c": 3.881}, "sites": [["Nb", "2a", 0, 0, 0], ["Rh", "2c", 0.5, 0, 0.5], ["Ir", "4i", 0, 0.3377, 0], ["Ir", "4j", 0, 0.17, 0.5]], "relaxed_in": "r²SCAN", "starting_structure": "a calculated one from the Alexandria database"}, "ground_state": {"method": "r²SCAN", "program": "our DFT code", "energy_above_hull_meV_per_atom": 64, "magnetic_order": "none"}, "run_times": {"this_property": ["Our DFT code, r²SCAN single point with Bader charges (6 atoms, 972 k-points): 38 s on 4 vCPUs (Intel Xeon)."]}}